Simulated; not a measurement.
{"fragment": "Ti(N(CH3)2)Cl2", "formula": "TiC2H6NCl2", "face": "C54-TiSi₂(131)", "about": "Part of a network of reactions for the thermal atomic layer deposition of TiSi2 on itself. The slab was cut from the crystal at rev-vdW-DF2's lattice (a = 4.805, b = 8.267, c = 8.541 Å), and is 7.5 Å thick, with its lowest 50% of atoms held and Si and Ti outermost. In rev-vdW-DF2 its surface energy is 10% above that of the lowest face that was tried, (111), at chemical potentials midway between those of the film's equilibria with its two neighbouring solids. In rev-vdW-DF2's tests of this slab with Cl, CO and an adatom, a finer k-mesh than the energies' moved an energy of adsorption by up to 0.01 eV (0.8%), a wider cell (where the site was the same) by 0.008 eV (0.5%), and more held layers by 0.01 eV (0.7%), where the percentages are of those energies' mean size. By rev-vdW-DF2's static energies this ending would take up more Si even at the film's Si-poor limit, so a lone fragment here binds to a face that would probably be partly covered. The film is taken to be this form of the crystal, though it may grow in another, or be amorphous.", "method": "Plane-wave PAW DFT. rev-vdW-DF2 made the structures and vibrations, from starts that learned potentials proposed, and r²SCAN+rVV10, optB88-vdW and RPBE are single points on those structures. optB88-vdW is close kin to rev-vdW-DF2, so their agreement shows little, and RPBE has no dispersion, so it binds large fragments too weakly. A star marks what is adsorbed. Each fragment is alone in its cell on a clean face, where a film that grows is crowded and rough. Energies are electronic, with no zero-point energy unless they say so. The slab is Ti24Si48, with its lowest 36 atoms held, in a cell of 1.11 nm² by 25 Å, with a dipole correction. Its k-mesh is 2×2 shifted for structures and 3×3 shifted for energies, which are extrapolated from a Gaussian smearing of 0.2 eV. Each energy had a search for lower electronic states. rev-vdW-DF2's also tested for a magnet, and the other methods have spin only where it found one. Free molecules and solids were relaxed in rev-vdW-DF2 too, in cells and meshes of their own, and each method has one cutoff for them and the slab. Atoms count as bonded within 1.22 times the sum of their covalent radii plus 0.1 Å, and hollows of different stacking aren't told apart. Wavenumbers are with the slab held still, so by the reduced mass the stretch of a bond to one of its atoms is too low, by up to about half where that atom is much the lighter.", "search": "The learned potential PET-MAD relaxed 112 starts, which were made by docking it at random sites. It then tried 96 changes to the lowest. Another learned potential relaxed 144 more starts. DFT relaxed 5 of the proposed structures.", "known_errors": ["Against 9 binding energies of H, O and small molecules on Ru, Rh and Ir, derived from measurements, the mean absolute error was 0.33 eV (29% of the mean size) in rev-vdW-DF2, 0.49 (43%) in r²SCAN+rVV10, 0.33 (29%) in optB88-vdW and 0.29 (25%) in RPBE. In rev-vdW-DF2, all of them were too strong. RPBE's error is mostly that of NH₃ and two alkanes, which it binds too weakly or not at all. In rev-vdW-DF2, 7 differences between them of over 0.2 eV (0.61 on average) were 25% off, and 100% had the right sign. So rev-vdW-DF2 missed our pass mark (0.2 eV and 25%, with differences under 50% off and 85% right in sign). Trends between faces are barely tested. No measured case had a halogen, a precursor or a large ligand, or was on Mo or a compound.", "In all 26 whole reactions that were checked against tabulated enthalpies (of metal halides, carbonyls and RuO₄), all four methods put the way from the gaseous precursor to the film too far uphill, by a mean 1.6 to 1.9 eV a molecule (47% to 57% of the mean size). Their spread doesn't show this error, and how it's shared among the steps is unknown.", "A random 75 early fragments were searched again, about three times as hard and from another seed. In rev-vdW-DF2 that found a state over 0.1 eV lower (3% of a mean formation energy) in 6 of them, by at most 0.8 eV. The larger ones among them had had about 50 to 65 starts on PET-MAD, where later ones have 112."], "first_starts_that_became_something_else_on_PET-MAD": {"Ti(N(CH3)2)Cl* + Cl*": 3}, "formation_energy_eV": {"reaction": "Ti(solid) + 2 CH4(g) + NH3(g) + 2 HCl(g) → Ti(N(CH3)2)Cl2* + 3.5 H2(g)", "rev-vdW-DF2": -4.77, "r²SCAN+rVV10": -4.95, "optB88-vdW": -5.03, "RPBE": -2.85, "range": "2.18 eV, 50% of their mean size (0.26 eV without RPBE)", "signs": "agree"}, "in_rev-vdW-DF2": {"bonded": "Ti to 3 Si and 2 Ti; N to 1 Ti; C to 1 Ti; Cl to 1 Ti", "bonds_to_the_slab_Å": {"Ti1–Si(s)": [2.57, 2.77, 2.82], "Ti1–Ti(s)": [3.01, 3.17], "N6–Ti(s)": [2.09], "C7–Ti(s)": [2.57], "Cl11–Ti(s)": [2.38]}, "own_bonds_Å": {"Ti1–N6": 2.06, "C2–N6": 1.47, "N6–C7": 1.47, "Ti1–Cl11": 2.41, "Ti1–Cl12": 2.25}, "bader_charge_e": -0.17, "bader_charges_e": {"Ti1": 1.58, "C2": 0.28, "N6": -1.18, "C7": 0.26, "Cl11": -0.65, "Cl12": -0.58}, "work_function_eV": {"clean": 4.38, "with_it": 4.42}, "d_band_centre_of_the_bonded_atoms_when_clean_eV": 0.95, "largest_move_of_a_slab_atom_Å": 0.19, "wavenumbers_cm-1": "53 62 80 92 106 134 137 154 182 204 221 232 245 293 314 378 406 492 869 1035 1061 1096 1111 1195 1361 1390 1413 1425 1433 1485 2679 2884 2930 2945 2982 2988", "poses_and_their_eV_above_it_on_the_structures_mesh": [["Ti to 3 Si and 2 Ti; N to 1 Ti; C to 1 Ti; Cl to 1 Ti", 0.0], ["Ti to 3 Si and 2 Ti; N to 1 Ti; Cl to 1 Ti", 0.0], ["Ti to 3 Si and 2 Ti; Cl to 1 Ti (×2)", 0.1], ["Ti to 3 Si and 2 Ti; N to 1 Ti; Cl to 1 Ti", 0.12], ["Ti to 2 Si and 3 Ti; N to 1 Ti; Cl to 1 Ti (×2)", 0.37]], "structure_Å": "Ti1 0.00 0.00 1.72; C2 2.45 -1.00 2.83; H3 3.55 -1.10 2.78; H4 2.13 -0.93 3.89; H5 2.02 -1.91 2.39; N6 2.02 0.19 2.07; C7 2.62 1.42 2.59; H8 1.98 1.93 3.33; H9 2.76 2.18 1.77; H10 3.62 1.23 3.01; Cl11 -0.99 -2.09 2.38; Cl12 -0.79 1.25 3.40; Si(s) 0.92 -1.17 -0.62; Si(s) -1.78 0.04 -0.48; Si(s) -0.15 1.91 0.00; Ti(s) 2.42 0.77 0.11; Ti(s) -1.20 -2.40 0.02"}, "run_times": ["a search for a fragment's poses with the learned potential PET-MAD (84 atoms): 1,414 s on 16 vCPUs (Intel Xeon).", "relaxations with a learned potential, and not DFT (84 atoms): 24 s on one shared H100.", "rev-vdW-DF2 relaxation of a slab, 6 runs (72 to 84 atoms): 31 to 360 s each on 16 vCPUs (AMD EPYC, Intel Xeon).", "rev-vdW-DF2 single point on a slab, with a search for lower electronic states, 4 runs (72 to 84 atoms): 14 to 405 s each on 16 vCPUs (AMD EPYC, Intel Xeon).", "r²SCAN+rVV10 single point on a slab, with a search for lower electronic states, 2 runs (72 to 84 atoms): 104 to 159 s each on 16 vCPUs (AMD EPYC).", "optB88-vdW single point on a slab, with a search for lower electronic states, 2 runs (72 to 84 atoms): 31 to 38 s each on 16 vCPUs (AMD EPYC).", "RPBE single point on a slab, with a search for lower electronic states, 2 runs (72 to 84 atoms): 34 to 40 s each on 16 vCPUs (AMD EPYC, Intel Xeon).", "rev-vdW-DF2 force constants of an adsorbate by finite differences in the DFT code, 2 runs (84 atoms): 519 to 690 s each on 16 vCPUs (AMD EPYC, Intel Xeon)."]}